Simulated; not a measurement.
{"formula": "LiO2", "space_group": "Pbca", "property": "magnetic ordering temperature, exchange couplings and magnons", "method": {"name": "r²SCAN linear response, with a classical Monte Carlo", "program": "The DFT code and UppASD 6.0.2", "known_error": "Our tests had too few crystals with such spins to give its error."}, "notes": ["These values belong to the calculated collinear order, which may well not be the real one, and another order would have others.", "The spins are turned slightly, with all the electrons free to relax, and the energy is mapped on E = −Σ J e·e over pairs of unit vectors, so a positive J favours parallel spins.", "The response is on a k-mesh of 250 points, with 132 empty bands and a smearing of 0.05 eV.", "The Curie–Weiss temperature is much rougher than an ordering temperature, and can have the wrong sign where couplings compete.", "With the same couplings, quantum spins S would have mean-field and Curie–Weiss temperatures (S + 1)/S times as large as these classical ones.", "The remaining notes are on the crystal's structure and ground state.", "Where the moments lie on non-metals, the gap in r²SCAN can be far narrower than a hybrid functional's.", "r²SCAN can choose the wrong magnetic order, or give one to a crystal that really has none."], "caution": "Some of these results are doubtful; see the notes after them.", "values": {"neel_temperature_K": null}, "structure": {"cell": {"a": 4.797, "b": 4.857, "c": 4.929}, "sites": [["Li", "4a", 0, 0, 0], ["O", "8c", 0.0882, 0.0932, 0.451]], "relaxed_in": "r²SCAN", "starting_structure": "a guess, made by putting other elements into another crystal's structure, and relaxing or resizing it with learned potentials"}, "ground_state": {"method": "r²SCAN", "program": "dft", "energy_above_hull_meV_per_atom": 79, "magnetic_order": "antiferromagnetic", "kind_of_order_is_decided_in_this_method": false}, "notes_on_the_results": {"notes": ["None of the figures below is given as a value, since its spins lie on molecules or small clusters, whose atoms turn together, and the model takes each atom for a spin of its own.", "In this calculation it is an insulator. That is judged on a k-mesh, between whose points so narrow a gap may close. Its spins are O 0.47 μB, with what they induce around them.", "The chief couplings in meV, each with the first atom's number of such neighbours and how their spins lie: O–O +199.3 (1 at 1.33 Å, parallel), +2.5 (2 at 2.88 Å, parallel), −1.5 (2 at 2.88 Å, parallel), +1.7 (2 at 2.90 Å, opposed), +1.1 (2 at 3.05 Å, opposed), −0.6 (2 at 3.11 Å, opposed), −2.4 (2 at 3.25 Å, opposed), +1.4 (2 at 4.05 Å, parallel), −1.4 (2 at 4.14 Å, opposed), −0.8 (2 at 4.14 Å, parallel).", "All of one atom's couplings add up to: O +206 meV. In such a sum each counts as positive where it favours this order. The model fades them out between 7 and 14 Å, and each sum is of the faded ones, though the chief couplings are given whole. In the model, parallel spins lie 2.7 meV per spin above this order, with the structure held.", "In the model this order is stable against every small turn, so no spiral, canting or other order lies lower.", "In a classical Monte Carlo (UppASD) it orders at 36 K, against 796 K in mean field. Many other orders have almost the same energy, and the order in which the simulated sample began may only be frozen in, so the Monte Carlo's figure is an upper bound. The Curie–Weiss temperature is +775 K.", "Magnons, by UppASD's linear spin-wave theory without anisotropy: their band is 1730 meV wide, and long waves travel at 7.4 km/s in the fastest direction and 4.5 in the slowest. The highest magnons lie above this calculation's gap of about 0.36 eV, though the theory assumes that they lie far below the electrons' own excitations. So their bandwidth may be far too high.", "The remaining notes are on the crystal's structure and ground state.", "The crystal's relaxation began in space group Pa-3 with 12 atoms in the primitive cell, and didn't keep that symmetry.", "Another structure of this formula, one from the Materials Project in space group Pnnm, lies 39 meV per atom below the crystal.", "The magnetic order is undecided, since the lowest states are too close to rank with confidence."]}, "run_times": {"this_property": ["r²SCAN single point (12 atoms, 128 k-points, spin-polarised, light settings): 12 s on 4 vCPUs (AMD EPYC).", "r²SCAN single point with exchange couplings (12 atoms, 250 k-points, spin-polarised): 6.6 min on 16 vCPUs (AMD EPYC).", "UppASD, classical Heisenberg Monte Carlo temperature scan with the model's ground state and spin waves (8 spins and 3,208 couplings per cell, supercells of some thousands of spins): 23 s on 16 vCPUs (AMD EPYC).", "Together these used 1.9 vCPU-hours."]}}